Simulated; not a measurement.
{"formula": "FePd13", "space_group": "C2/m", "property": "magnetic ground state among collinear orders", "method": {"name": "r²SCAN", "program": "dft", "known_error": "On metals of V to Ni other than oxides and halides in our tests, it told rightly whether a magnet has a net moment or is an antiferromagnet in 82 of 96, made strong magnets' net moments 14% too large on average, and gave moments to 13 of 22 that have no magnetic order. Its competing phases and elements may have used any of our builds. Put on one zero, their energies agreed within 0.13 meV per atom in nine of ten, but about one magnetic run in fifty ended in another state."}, "notes": ["The moments are spins alone, and a site's is that within a sphere whose radius is about 0.4 of its atom's shortest bond.", "A label such as Pd1 counts that element's sites, in the structure's order.", "Moments that are too large can reverse the polarisation's sign, as they do in iron.", "r²SCAN puts the magnetic metals Cr, Fe and Co too low in energy beside many of their compounds, so one that has been made can seem unstable, most of all where that element is among its competing phases.", "In our tests r²SCAN made most magnetic metals' net moments too large, a few by over half. A weak moment can be several times too large, and even a large one may not be real."], "caution": "Some of these results are doubtful; see the notes after them.", "values": {"magnetic_order": "ferromagnetic", "kind_of_order_is_decided_in_this_method": true, "net_moment_μB_per_formula_unit": 7.96, "magnetisation_T": 0.44, "site_moments_μB": {"Fe": 3.54, "Pd1": 0.37, "Pd2": 0.36, "Pd3": 0.38, "Pd4": 0.36, "Pd5": 0.36}, "spin_polarisation_at_fermi_level_percent": -63, "list_of_orders": [{"order": "parallel spins", "energy_meV_per_magnetic_atom": 0}, {"order": "spins opposed in none of the Fe–Fe pairs at 5.31 Å and 1/4 at 6.59 Å", "energy_meV_per_magnetic_atom": 84}, {"order": "spins opposed in all of the Fe–Fe pairs at 5.31 Å and none at 6.59 Å", "energy_meV_per_magnetic_atom": 143}, {"order": "spins opposed in all of the Fe–Fe pairs at 5.31 Å and half at 6.59 Å", "energy_meV_per_magnetic_atom": 147}]}, "structure": {"cell": {"a": 10.745, "b": 7.626, "c": 5.309, "beta": 101.93}, "sites": [["Fe", "2a", 0, 0, 0], ["Pd", "2c", 0, 0, 0.5], ["Pd", "4i", 0.2263, 0, 0.8768], ["Pd", "4i", 0.3877, 0, 0.5738], ["Pd", "8j", 0.0797, 0.2993, 0.8204], ["Pd", "8j", 0.176, 0.1768, 0.2985]], "relaxed_in": "r²SCAN", "starting_structure": "a calculated one from the Open Quantum Materials Database"}, "ground_state": {"method": "r²SCAN", "program": "dft", "energy_above_hull_meV_per_atom": 100}, "notes_on_the_results": {"notes": ["By their coarse meshes of k-points, the list's energies can be several meV off.", "The polarisation is averaged over about 0.1 eV, and is negative since it favours the minority spin.", "This is the lowest state found from nine collinear starts. The list's distances and energies, per Fe, are from rougher runs with fewer k-points, on the structure relaxed from parallel spins. With the two compared states relaxed and with the full k-points, the best other state of short period (spins opposed in all of the pairs at 5.31 Å and none at 6.59 Å) lies 128 meV per Fe higher. An order that turns over less often, as with two layers up and two down, or unevenly, as with one spin in four, lies closer to parallel spins, at +84 meV per Fe in the rougher runs, but isn't counted as the best other state. The list leaves out further states, from +151 up."]}}